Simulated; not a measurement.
{"formula": "Ti5Ir6Ga", "space_group": "Immm", "property": "plasma frequency and Fermi velocity", "method": {"name": "r²SCAN", "program": "The DFT code and BoltzTraP2 26.3.1", "known_error": "In our tests on 28 metals, its plasma frequencies missed the measured ones by 13% in the median and were mostly too high, most of all in the magnets Fe and FeSn, at 1.7 and 2.6 times the measured."}, "notes": ["BoltzTraP2 interpolated the bands from 1860 irreducible k-points. The sums over the Fermi surface are at 300 K, without spin–orbit coupling. The plasma frequency is Drude's, unscreened. All electrons are taken to have one mean free path λ, which isn't calculated. Correlations that make electrons heavier are left out.", "These are the figures of the magnetic order that is given, and can change much with that order.", "The remaining notes are on the crystal's structure and ground state.", "r²SCAN can give a metal moments that are too large, or that the real one lacks, and can choose the wrong order."], "values": {"plasma_frequency_eV": 3.56, "rms_fermi_velocity_1e5_m_per_s": 3.75, "resistivity_times_mean_free_path_1e-16_ohm_m2": 18.1, "lowest_plasma_frequency_eV": 1.87, "highest_plasma_frequency_eV": 5.27, "resistivity_times_mean_free_path_along_best_axis_1e-16_ohm_m2": 8.99, "resistivity_times_mean_free_path_along_worst_axis_1e-16_ohm_m2": 61.4}, "structure": {"cell": {"a": 4.15, "b": 6.874, "c": 12.345}, "sites": [["Ti", "2a", 0, 0, 0], ["Ti", "4i", 0, 0, 0.3262], ["Ti", "4j", 0.5, 0, 0.1524], ["Ir", "4h", 0, 0.2308, 0.5], ["Ir", "8l", 0, 0.2617, 0.1683], ["Ga", "2d", 0.5, 0, 0.5]], "relaxed_in": "r²SCAN", "starting_structure": "a calculated one from the Alexandria database"}, "ground_state": {"method": "r²SCAN", "program": "dft", "energy_above_hull_meV_per_atom": 4, "magnetic_order": "antiferromagnetic"}, "notes_on_the_results": {"notes": ["The plasma frequency is 5.27 eV along b, 2.61 along a and 1.87 along c, with a root mean square of 3.56. On their own k-mesh, these sums have 0.51 states per eV and atom at the Fermi level.", "The resistivity times λ is 8.99 × 10⁻¹⁶ Ω m² along b, 26.2 along a and 61.4 along c, with a harmonic mean of 18.1."]}, "run_times": {"this_property": ["r²SCAN single point with band energies, 21 runs (24 atoms, 240 k-points, spin-polarised): from 51 s (bands at 48 k-points) to 2.2 min (bands at 266 k-points) on 16 vCPUs (AMD EPYC), summing to 37 min.", "BoltzTraP2, band interpolation and Boltzmann transport, 5 runs (24 atoms): from 5 s (22 bands, 48 irreducible k-points) to 29 s (26 bands, 1,860 irreducible k-points) on 4 vCPUs (AMD EPYC), summing to 61 s.", "Together these used 9.9 vCPU-hours."]}}